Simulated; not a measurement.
{"series": "recombinative desorption, as the reaction changes (crystal: Si; face: (001)-2×1; cover of the other sites: none; site: the two atoms of one dimer; a guest atom: with one As atom in the nearest like top site that isn't bonded to the site)", "what_changes": "the reaction", "about": "These values are gathered from the members' own records, and the series may have further members that aren't given here. A pair of members is compared in the methods that have both. The methods disagree on it if two put it in opposite orders, each by more than any stated margin, and it's otherwise too close to tell if one is within that margin. Signs are counted likewise. A percentage is null where the mean size is within the margin. Agreement between methods doesn't show that they're right.", "quantities": [{"quantity": "the barrier from the lowest earlier minimum on the surface to the saddle, in eV", "methods_and_checks": ["Plane-wave PAW DFT on slabs in the DFT code, with no zero-point terms. A learned potential proposed the structures, r²SCAN+rVV10 converged them, and any other method is a single point on those. This sort of step missed our check against measurements. Against 6 measured barriers to the desorption of H₂ from Si, Ge and diamond, and of HCl and HBr from Ge, with zero-point terms added and the lowest of our mechanisms for each, r²SCAN+rVV10 was off by 0.33 eV on average (15% of their mean size), and too high in 4. On the same structures the error was 0.34 eV (15%) in HSE06-D3(BJ), 0.43 eV (19%) in rev-vdW-DF2, 0.49 eV (21%) in RPBE. Of 8 differences over 0.3 eV between those cases, r²SCAN+rVV10 had the right sign in 8, and was off by 0.63 eV (39%) on average. Most of the references rest on desorption peaks with an assumed prefactor, and are uncertain by about 15%. The largest misses, on diamond, are each for one mechanism. RPBE has no dispersion term, so can put a state that dispersion binds, as it does a large adsorbed molecule, far too high. The methods' agreement is therefore also counted without it."], "members": [{"member": "Cl* + H* → HCl(g), at the two atoms of one dimer (Si–Cl and Si–H)", "note": "Its own record lists a doubt. Its saddle is very loose, or another motion's.", "r²SCAN+rVV10": 2.79, "HSE06-D3(BJ)": 2.71, "rev-vdW-DF2": 2.54, "RPBE": 2.51}, {"member": "H* + H* → H₂(g), at the two atoms of one dimer (Si–H and Si–H)", "r²SCAN+rVV10": 2.58, "HSE06-D3(BJ)": 2.54, "rev-vdW-DF2": 2.41, "RPBE": 2.43}], "agreement": {"margin": 0.03, "all methods but RPBE": {"on_each_member's_sign": {"agree": 2, "disagree": 0}, "on_each_pair's_order": {"agree": 1, "disagree": 0}}, "all methods": {"on_each_member's_sign": {"agree": 2, "disagree": 0}, "on_each_pair's_order": {"agree": 1, "disagree": 0}}, "HSE06-D3(BJ) against r²SCAN+rVV10": {"on_each_member's_sign": {"agree": 2, "disagree": 0}, "on_each_pair's_order": {"agree": 1, "disagree": 0}, "mean_difference": -0.06, "mean_absolute_difference_as_percent_of_the_mean_size": 2.2, "mean_absolute_difference_in_changes_between_members_as_percent_of_their_mean_size": 19.0}, "rev-vdW-DF2 against r²SCAN+rVV10": {"on_each_member's_sign": {"agree": 2, "disagree": 0}, "on_each_pair's_order": {"agree": 1, "disagree": 0}, "mean_difference": -0.21, "mean_absolute_difference_as_percent_of_the_mean_size": 7.8, "mean_absolute_difference_in_changes_between_members_as_percent_of_their_mean_size": 38.1}, "RPBE against r²SCAN+rVV10": {"on_each_member's_sign": {"agree": 2, "disagree": 0}, "on_each_pair's_order": {"agree": 1, "disagree": 0}, "mean_difference": -0.215, "mean_absolute_difference_as_percent_of_the_mean_size": 8.0, "mean_absolute_difference_in_changes_between_members_as_percent_of_their_mean_size": 61.9}}}, {"quantity": "the largest rise on the whole way from the reactants to the products, any desorption included, in eV", "methods_and_checks": ["Plane-wave PAW DFT on slabs in the DFT code, with no zero-point terms. A learned potential proposed the structures, r²SCAN+rVV10 converged them, and any other method is a single point on those. This sort of step missed our check against measurements. Against 6 measured barriers to the desorption of H₂ from Si, Ge and diamond, and of HCl and HBr from Ge, with zero-point terms added and the lowest of our mechanisms for each, r²SCAN+rVV10 was off by 0.33 eV on average (15% of their mean size), and too high in 4. On the same structures the error was 0.34 eV (15%) in HSE06-D3(BJ), 0.43 eV (19%) in rev-vdW-DF2, 0.49 eV (21%) in RPBE. Of 8 differences over 0.3 eV between those cases, r²SCAN+rVV10 had the right sign in 8, and was off by 0.63 eV (39%) on average. Most of the references rest on desorption peaks with an assumed prefactor, and are uncertain by about 15%. The largest misses, on diamond, are each for one mechanism. RPBE has no dispersion term, so can put a state that dispersion binds, as it does a large adsorbed molecule, far too high. The methods' agreement is therefore also counted without it."], "members": [{"member": "Cl* + H* → HCl(g), at the two atoms of one dimer (Si–Cl and Si–H)", "note": "Its own record lists a doubt.", "r²SCAN+rVV10": 2.96, "HSE06-D3(BJ)": 2.89, "rev-vdW-DF2": 2.69, "RPBE": 2.52}, {"member": "H* + H* → H₂(g), at the two atoms of one dimer (Si–H and Si–H)", "r²SCAN+rVV10": 2.58, "HSE06-D3(BJ)": 2.54, "rev-vdW-DF2": 2.41, "RPBE": 2.43}], "agreement": {"margin": 0.03, "all methods but RPBE": {"on_each_member's_sign": {"agree": 2, "disagree": 0}, "on_each_pair's_order": {"agree": 1, "disagree": 0}}, "all methods": {"on_each_member's_sign": {"agree": 2, "disagree": 0}, "on_each_pair's_order": {"agree": 1, "disagree": 0}}, "HSE06-D3(BJ) against r²SCAN+rVV10": {"on_each_member's_sign": {"agree": 2, "disagree": 0}, "on_each_pair's_order": {"agree": 1, "disagree": 0}, "mean_difference": -0.055, "mean_absolute_difference_as_percent_of_the_mean_size": 2.0, "mean_absolute_difference_in_changes_between_members_as_percent_of_their_mean_size": 7.9}, "rev-vdW-DF2 against r²SCAN+rVV10": {"on_each_member's_sign": {"agree": 2, "disagree": 0}, "on_each_pair's_order": {"agree": 1, "disagree": 0}, "mean_difference": -0.22, "mean_absolute_difference_as_percent_of_the_mean_size": 7.9, "mean_absolute_difference_in_changes_between_members_as_percent_of_their_mean_size": 26.3}, "RPBE against r²SCAN+rVV10": {"on_each_member's_sign": {"agree": 2, "disagree": 0}, "on_each_pair's_order": {"agree": 1, "disagree": 0}, "mean_difference": -0.295, "mean_absolute_difference_as_percent_of_the_mean_size": 10.6, "mean_absolute_difference_in_changes_between_members_as_percent_of_their_mean_size": 76.3}}}, {"quantity": "the reaction energy, in eV", "methods_and_checks": ["Plane-wave PAW DFT on slabs in the DFT code, with no zero-point terms. A learned potential proposed the structures, r²SCAN+rVV10 converged them, and any other method is a single point on those. This sort of step missed our check against measurements. Against 6 measured barriers to the desorption of H₂ from Si, Ge and diamond, and of HCl and HBr from Ge, with zero-point terms added and the lowest of our mechanisms for each, r²SCAN+rVV10 was off by 0.33 eV on average (15% of their mean size), and too high in 4. On the same structures the error was 0.34 eV (15%) in HSE06-D3(BJ), 0.43 eV (19%) in rev-vdW-DF2, 0.49 eV (21%) in RPBE. Of 8 differences over 0.3 eV between those cases, r²SCAN+rVV10 had the right sign in 8, and was off by 0.63 eV (39%) on average. Most of the references rest on desorption peaks with an assumed prefactor, and are uncertain by about 15%. The largest misses, on diamond, are each for one mechanism. RPBE has no dispersion term, so can put a state that dispersion binds, as it does a large adsorbed molecule, far too high. The methods' agreement is therefore also counted without it."], "members": [{"member": "Cl* + H* → HCl(g), at the two atoms of one dimer (Si–Cl and Si–H)", "note": "Its own record lists a doubt.", "r²SCAN+rVV10": 2.96, "HSE06-D3(BJ)": 2.89, "rev-vdW-DF2": 2.69, "RPBE": 2.38}, {"member": "H* + H* → H₂(g), at the two atoms of one dimer (Si–H and Si–H)", "r²SCAN+rVV10": 2.14, "HSE06-D3(BJ)": 2.1, "rev-vdW-DF2": 1.87, "RPBE": 1.74}], "agreement": {"margin": 0.03, "all methods but RPBE": {"on_each_member's_sign": {"agree": 2, "disagree": 0}, "on_each_pair's_order": {"agree": 1, "disagree": 0}}, "all methods": {"on_each_member's_sign": {"agree": 2, "disagree": 0}, "on_each_pair's_order": {"agree": 1, "disagree": 0}}, "HSE06-D3(BJ) against r²SCAN+rVV10": {"on_each_member's_sign": {"agree": 2, "disagree": 0}, "on_each_pair's_order": {"agree": 1, "disagree": 0}, "mean_difference": -0.055, "mean_absolute_difference_as_percent_of_the_mean_size": 2.2, "mean_absolute_difference_in_changes_between_members_as_percent_of_their_mean_size": 3.7}, "rev-vdW-DF2 against r²SCAN+rVV10": {"on_each_member's_sign": {"agree": 2, "disagree": 0}, "on_each_pair's_order": {"agree": 1, "disagree": 0}, "mean_difference": -0.27, "mean_absolute_difference_as_percent_of_the_mean_size": 10.6, "mean_absolute_difference_in_changes_between_members_as_percent_of_their_mean_size": 0.0}, "RPBE against r²SCAN+rVV10": {"on_each_member's_sign": {"agree": 2, "disagree": 0}, "on_each_pair's_order": {"agree": 1, "disagree": 0}, "mean_difference": -0.49, "mean_absolute_difference_as_percent_of_the_mean_size": 19.2, "mean_absolute_difference_in_changes_between_members_as_percent_of_their_mean_size": 22.0}}}]}